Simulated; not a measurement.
{"film": "amorphous Ga–Zn oxide (Ga:Zn = 1:5)", "defect": "one added H", "method": "Plane-wave PAW DFT in VASP 6.6.1, with the potentials In_d, Ga_d_GW, Zn, O and H, at 450 eV, in a periodic amorphous cell of about 72 metal atoms, made self-consistent at the one k-point (¼, ¼, ¼). Each run begins with a rough one in PBEsol, which in a charged cell gives a BRMIX warning, as it starts from neutral atoms. Every run is a single point at a structure that r²SCAN relaxed in our DFT code, in a cell that a learned potential had quenched. A defect's structure is a minimum from a search about one site. It needn't be the lowest there, nor its charge the stable one. The cell has one defect for about 100 O, and a uniform background cancels any charge. Its O are matched to the perfect film's by the least movement, which also names any vacant site, and a distance from the defect is from the nearest of that site and its H. The O K edge is the absorption of X-rays by one O's 1s electron, in the dipole approximation, as the mean of three polarisations. The cell is made self-consistent, without spin, with a whole 1s electron or half of one taken from that O and from the cell, in the meta-GGA r²SCAN or LAK. With that density held, the empty levels are found at four special k-points. A line's energy is its level, plus the cost in total energy of the whole hole in the same functional, plus one constant for each method, which puts crystalline ZnO's highest peak at 537.6 eV, the median of seven published spectra, which span 1.1 eV. Lines are Gaussians, 1 eV wide at half height, and there are no vibrations or excitations of a second electron. Everything is for 528 to 548 eV. The edge is where the cross-section first reaches 0.25 Mb, the mean energy is weighted by it, and a peak is a maximum that stands out by 3% of the highest. An initial-state shift is the depth of r²SCAN's 1s level with no hole, less the mean in the perfect cell. For that, the levels of the half of the atoms that lie furthest from the defect are aligned with the perfect cell's. The O is the hydroxyl's, or at a vacancy the one within 4 Å whose level the vacancy changes most, up or down. It's compared with the O at the same site of the perfect film. A film's spectrum would be the mean over all its O. The initial-state shifts aren't corrected for the charged defect's periodic images or background. In, Ga and Zn count as bonded to O within 2.65, 2.35 and 2.5 Å, and to H within 2.45, 2.2 and 2.25, and H to O within 1.3.", "film's_making": "The film is modelled by 7 cubic, periodic and stoichiometric cells of 150 atoms, with no surface and no hydrogen of their own. A learned potential cooled each from a melt, at 30 K/ps from 1,900 to 700 K, at no pressure. Most compositions were cooled more slowly, but those like this one then tend to crystallise. 1 more of this film's cells was dropped for beginning to crystallise. r²SCAN relaxed the cells to zero pressure, though a cube keeps a shear stress of about 1 GPa, and aged them: it put a vacancy (neutral, and +2) or a proton at each O, or a hydride beside each metal atom, relaxed, undid that and relaxed again, and kept any form that was over 0.04 eV lower with no O–O or metal–metal bond. A wider search can still find lower ones. A sputtered or ALD film isn't made so, and its structure may differ.", "known_errors": "At three sites in r²SCAN with a whole hole, a 3×3×3 mesh in place of the four k-points changed the cross-section by 1% on average, and moved the edge and peaks by at most 0.1 eV, though a faint peak can come or go. No larger cell was tried, and no second code has repeated a spectrum.", "lab_check": "Six measured peaks of crystalline β-Ga₂O₃, In₂O₃ and Mg(OH)₂ were compared with our nearest ones. On the scale that we had fixed beforehand, from the highest peaks of ZnO and MgO, r²SCAN's with a whole hole were 1.0 eV off on average, or 30% of the peaks' spacing, which misses our bar of 15%. That matched different peaks of MgO, so after seeing the spectra we set the scale here on ZnO alone. On it the miss is 0.5 eV (15%) with a whole hole in either functional, which is no fresh test. Half a hole does as well on the oxides, but gives no separate first peak in the hydroxide. The heights weren't checked, and we found no measured spectrum of a film like these or of a defect.", "series": "O K edges: added H atoms in amorphous Ga–Zn oxide (Ga:Zn = 1:5)", "cell": {"name": "cell 1, site 86", "atoms_with_no_defect": "Ga12 Zn60 O78", "side_Å": 12.43, "film's_density_g/cm³": 5.27}, "charge": "+1", "hydrogen_is": "a hydroxyl", "atoms_within_4_Å_of_the_defect_or_described_below,_by_their_numbers_in_this_cell,_xyz_in_Å": "H 150: 0.00 0.00 0.00; O 82: 0.52 0.68 -0.46; O 79: -1.13 -1.80 0.34; Zn 42: 2.21 -0.25 -1.00; Zn 58: -0.40 -2.05 -1.37; Zn 54: -0.55 0.98 -2.25; Zn 43: -1.26 -0.81 2.07; Zn 28: 1.08 2.18 0.95; O 86: -2.22 1.04 -1.23; Ga 0: -2.01 1.92 0.36; O 109: 1.12 0.96 2.44; O 89: -1.94 0.96 1.90; Zn 33: 1.88 -0.80 2.26; O 144: -0.56 -0.82 -2.92; O 99: 1.61 -2.03 -1.74; O 94: 2.85 -1.13 0.61; O 120: -0.59 3.14 0.42; O 134: 0.30 -1.65 2.94; O 127: 3.13 1.26 -1.75; O 128: -0.09 2.73 -2.80; Zn 51: 2.75 -2.85 -0.26; Ga 6: -2.03 -3.24 1.07", "O": "atom 82", "is": "a hydroxyl's O", "neighbours_(and_how_many_O_each_metal_has)": "Zn at 2.00 Å (4 O), Zn at 2.11 Å (4 O), Zn at 2.14 Å (4 O); H at 0.972 Å", "from_the_defect_Å": 0.97, "in_the_perfect_film": "Zn at 1.95 Å (4 O), Zn at 2.02 Å (4 O), Zn at 2.02 Å (4 O), Zn at 2.07 Å (4 O)", "moved_from_there_Å": 0.28, "initial-state_shift_in_r²SCAN_eV": 0.85, "of_which_the_change_from_the_perfect_film_eV": 1.09, "absorption_in_the_perfect_film": {"cross-section_in_Mb_at_every_0.5_eV_from_528_eV": {"r²SCAN, whole hole": "0.00 0.00 0.00 0.00 0.00 0.01 0.05 0.14 0.23 0.35 0.56 0.81 0.93 0.92 0.90 0.87 0.87 0.95 1.07 1.11 0.99 0.82 0.77 0.62 0.43 0.35 0.31 0.27 0.28 0.33 0.38 0.40 0.41 0.39 0.34 0.32 0.33 0.33 0.36 0.39 0.38", "r²SCAN, half a hole": "0.00 0.00 0.00 0.00 0.01 0.05 0.11 0.18 0.26 0.37 0.55 0.73 0.82 0.87 0.89 0.86 0.91 1.06 1.23 1.32 1.25 1.23 1.12 0.82 0.61 0.48 0.38 0.35 0.39 0.44 0.49 0.51 0.50 0.43 0.39 0.38 0.37 0.40 0.43 0.42 0.43", "LAK, whole hole": "0.00 0.00 0.00 0.00 0.00 0.02 0.07 0.15 0.23 0.35 0.56 0.79 0.89 0.90 0.89 0.86 0.85 0.94 1.05 1.07 0.92 0.79 0.73 0.57 0.41 0.34 0.28 0.25 0.27 0.33 0.38 0.39 0.40 0.38 0.33 0.32 0.32 0.32 0.35 0.37 0.37"}, "peaks_in_eV_(and_Mb)": {"r²SCAN, whole hole": "534.1 (0.93), 537.4 (1.12), 544.0 (0.41)", "r²SCAN, half a hole": "537.4 (1.32), 543.7 (0.52)", "LAK, whole hole": "534.5 (0.90), 537.3 (1.08), 543.9 (0.40)"}, "edge_eV": {"r²SCAN, whole hole": 532.1, "r²SCAN, half a hole": 531.95, "LAK, whole hole": 532.1}, "mean_energy_eV": {"r²SCAN, whole hole": 538.47, "r²SCAN, half a hole": 538.73, "LAK, whole hole": 538.44}}, "absorption_with_the_defect": {"cross-section_in_Mb_at_every_0.5_eV_from_528_eV": {"r²SCAN, whole hole": "0.00 0.00 0.00 0.00 0.00 0.00 0.00 0.00 0.01 0.04 0.11 0.23 0.47 0.90 1.12 1.05 0.97 0.93 0.98 0.99 1.04 1.22 1.27 1.11 0.88 0.71 0.59 0.51 0.49 0.43 0.36 0.30 0.30 0.36 0.39 0.37 0.36 0.38 0.36 0.34 0.34", "r²SCAN, half a hole": "0.00 0.00 0.00 0.00 0.00 0.00 0.00 0.00 0.01 0.04 0.08 0.14 0.27 0.49 0.69 0.80 0.84 0.89 0.89 0.87 1.04 1.32 1.48 1.43 1.33 1.19 0.91 0.75 0.68 0.59 0.51 0.45 0.45 0.48 0.47 0.46 0.48 0.46 0.43 0.41 0.35", "LAK, whole hole": "0.00 0.00 0.00 0.00 0.00 0.00 0.00 0.00 0.01 0.04 0.12 0.25 0.49 0.89 1.07 1.02 0.96 0.94 0.99 0.98 0.97 1.15 1.24 1.10 0.88 0.71 0.59 0.50 0.47 0.43 0.36 0.30 0.29 0.33 0.38 0.37 0.36 0.37 0.36 0.34 0.33"}, "peaks_in_eV_(and_Mb)": {"r²SCAN, whole hole": "535.0 (1.12), 538.8 (1.28), 545.0 (0.39)", "r²SCAN, half a hole": "536.7 (0.91), 539.1 (1.48)", "LAK, whole hole": "535.0 (1.07), 537.2 (1.00), 538.9 (1.24), 545.1 (0.38)"}, "edge_eV": {"r²SCAN, whole hole": 533.56, "r²SCAN, half a hole": 533.93, "LAK, whole hole": 533.5}, "mean_energy_eV": {"r²SCAN, whole hole": 539.24, "r²SCAN, half a hole": 540.0, "LAK, whole hole": 539.22}}, "change_from_the_perfect_film_eV": {"edge": {"r²SCAN, whole hole": 1.45, "r²SCAN, half a hole": 1.98, "LAK, whole hole": 1.4}, "mean energy": {"r²SCAN, whole hole": 0.77, "r²SCAN, half a hole": 1.27, "LAK, whole hole": 0.78}}, "run_times": ["r²SCAN ground state, with core levels and field gradients, in VASP, 2 runs (150 to 151 atoms): 291 to 434 s each on 16 vCPUs (AMD EPYC, Intel Xeon).", "r²SCAN single point with a core hole, and its absorption at that density, in VASP, 2 runs (150 to 151 atoms): 1,187 to 1,972 s each on 16 vCPUs (AMD EPYC, Intel Xeon).", "r²SCAN single point with half a core hole, and its absorption at that density, in VASP, 2 runs (150 to 151 atoms): 1,416 to 1,701 s each on 16 vCPUs (AMD EPYC, Intel Xeon).", "LAK single point with a core hole, and its absorption at that density, in VASP, 2 runs (150 to 151 atoms): 1,027 to 1,397 s each on 16 vCPUs (AMD EPYC, Intel Xeon).", "LAK ground state, with core levels and field gradients, in VASP, 2 runs (150 to 151 atoms): 472 to 552 s each on 16 vCPUs (AMD EPYC)."]}